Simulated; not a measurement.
{"formula": "CaZr2TeO8", "space_group": "Cmmm", "property": "relaxed structure and formation energy", "method": {"name": "r²SCAN", "program": "dft", "known_error": "On oxides and halides in our tests, it missed measured formation enthalpies by 0.07 eV per atom and volumes by 1% on average. Its competing phases and elements may have used any of our builds. Put on one zero, their energies agreed within 0.13 meV per atom in nine of ten, but about one magnetic run in fifty ended in another state."}, "notes": ["A learned potential took the relaxation's first steps, and DFT finished it. No distortion of lower symmetry was looked for, except any that an order of spins or orbitals brings, so the crystal may be unstable against one.", "The values with spin–orbit coupling rest on a further run, with no atom moved. All the others leave it out.", "The hull is built from a list of measured and predicted phases of these elements, in the same method. Most of those were relaxed by a learned potential and then loosely by DFT, which in a few left the potential's cell as it was.", "In our tests the cohesive energies of 22 transition metals missed by 0.4 eV per atom on average, and a compound carries its elements' errors in proportion.", "A label such as O1 counts that element's sites, in the structure's order.", "Our list of phases has no other structure of this formula, so none was compared.", "The gap in r²SCAN is typically 20 to 30% too narrow, by our tests."], "values": {"formation_energy_eV_per_atom": -2.794, "energy_above_hull_meV_per_atom": 63, "cohesive_energy_eV_per_atom": 6.0, "band_gap_eV": 2.84, "gap_is_direct": false, "least_direct_gap_eV": 3.21, "density_g_per_cm3": 5.16, "volume_Å3_per_atom": 12.82, "magnetic_order": "none", "formation_energy_with_spin_orbit_eV_per_atom": -2.788, "band_gap_with_spin_orbit_eV": 2.85, "least_direct_gap_with_spin_orbit_eV": 3.22, "dimensions_of_bonding": 3, "is_polar": false, "nearest_neighbours_Å": {"Te–O": 1.92, "Zr–O": 2.03, "Ca–O": 2.21}, "neighbours": {"Ca": "6 O (2 at 2.21 and 4 at 2.32 Å) [CaO₆ octahedron, angles 69 to 111°]", "Zr": "6 O (2 at 2.03, 2 at 2.08 and 2 at 2.25 Å) [ZrO₆ octahedron, uneven bonds, angles 75 to 101°]", "Te": "6 O (4 at 1.92 and 2 at 1.96 Å) [TeO₆ octahedron, angles 87 to 93°]", "O1": "2 Zr at 2.03 Å and 1 Ca at 2.21 Å", "O2": "1 Te at 1.96 Å and 2 Zr at 2.25 Å", "O3": "1 Te at 1.92 Å, 1 Zr at 2.08 Å and 1 Ca at 2.32 Å"}, "shortest_distances_of_other_pairs_Å": {"Zr–Zr": 3.23, "Ca–Zr": 3.74}, "lowest_mixture_of_other_formulas": [{"formula": "CaZrTeO6", "space_group": "Pna2_1", "share_of_atoms": 0.75, "formation_energy_eV_per_atom": -2.562, "structure_is_from": "our own calculations"}, {"formula": "ZrO2", "space_group": "P2_1/c", "share_of_atoms": 0.25, "formation_energy_eV_per_atom": -3.742, "structure_is_from": "the Materials Project"}], "energy_above_that_mixture_meV_per_atom": 63}, "structure": {"cell": {"a": 6.759, "b": 6.889, "c": 6.605}, "sites": [["Ca", "2a", 0, 0, 0], ["Zr", "4l", 0, 0.5, 0.2442], ["Te", "2d", 0, 0, 0.5], ["O", "4i", 0, 0.3204, 0], ["O", "4j", 0, 0.285, 0.5], ["O", "8o", 0.195, 0, 0.2894]], "relaxed_in": "r²SCAN", "before_relaxation": {"source": "a calculated one from the Alexandria database", "space_group": "Cmmm", "cell": {"a": 6.844, "b": 6.977, "c": 6.673}, "sites": [["Ca", "2a", 0, 0, 0], ["Zr", "4l", 0, 0.5, 0.2445], ["Te", "2d", 0, 0, 0.5], ["O", "4i", 0, 0.3199, 0], ["O", "4j", 0, 0.2854, 0.5], ["O", "8o", 0.1948, 0, 0.2882]]}}, "notes_on_the_results": {"notes": ["Through its 6 O, Ca shares edges with 2 Te, and corners with 8 Zr. Through its 6 O, Zr shares edges with 2 Zr, and corners with 4 Ca and 4 Te. Through its 6 O, Te shares edges with 2 Ca, and corners with 8 Zr.", "The formation energy is relative to fcc Ca, ω-Zr (lower in r²SCAN than its usual form), trigonal Te and O₂ molecules.", "No moments survive from a start with parallel spins.", "The band gap is indirect, from Γ to the zone-boundary point k = (0, 1, 0.5). The least direct gap lies at Γ. Here k is in the reciprocal axes of the conventional cell."]}, "run_times": {"relaxation_and_ground_state": ["The learned potential PET-MAD, first guess at the structure, which DFT may not use (12 atoms): 12 s on 4 vCPUs (Intel Xeon).", "r²SCAN single point, 3 runs (12 atoms): from 7 s (36 k-points) to 13 s (256 k-points) on 4 vCPUs (AMD EPYC), summing to 30 s.", "r²SCAN relaxation (12 atoms, 72 k-points, 5 steps): 11 s on 4 vCPUs (AMD EPYC).", "r²SCAN single point with band energies, 2 runs (12 atoms, 72 k-points): 10 s (bands at 16 k-points) and 15 s (bands at 91 k-points) on 4 vCPUs (AMD EPYC).", "r²SCAN+SOC single point with band energies (12 atoms, 36 k-points, bands at 12 k-points): 8 s on 16 vCPUs (AMD EPYC).", "Together these used 7.3 vCPU-minutes."]}}